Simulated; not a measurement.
{"formula": "SrZrN2", "space_group": "I-42d", "property": "band gap", "method": {"name": "HSE06, without phonons or spin–orbit coupling, but for the values that name the coupling", "program": "dft", "known_error": "In our tests on 150 semiconductors to which it gave 1 to 4 eV, HSE06 missed the measured gap by 0.3 eV on average, and was up to about 1 eV too narrow in ionic ones."}, "notes": ["HSE06's band edges were sought on its k-mesh, at points where the ground state's bands lie at or near their edges, and where its own levels pointed to a narrower gap. So a place that symmetry doesn't fix is usually taken from those bands, and is only rough.", "Coordinates of k are in the reciprocal axes of the conventional cell."], "caution": "The crystal's structure or ground state is in some doubt; see the notes after the results.", "values": {"band_gap_eV": 3.19, "gap_type": "indirect", "valence_top_at": "near k = (0.14, 0, 1)", "conduction_bottom_at": "Γ", "least_direct_gap_eV": 3.39, "least_direct_gap_at": "Γ", "band_gap_with_spin_orbit_eV": 3.17}, "structure": {"cell": {"a": 5.82, "c": 8.424}, "sites": [["Sr", "4a", 0, 0, 0], ["Zr", "4b", 0, 0, 0.5], ["N", "8d", 0.3197, 0.25, 0.125]], "relaxed_in": "r²SCAN", "starting_structure": "a calculated one from the Alexandria database"}, "ground_state": {"method": "r²SCAN", "program": "dft", "energy_above_hull_meV_per_atom": 79, "band_gap_eV": 2.67, "magnetic_order": "none"}, "notes_on_the_results": {"notes": ["The gap with spin–orbit coupling is HSE06's, less the 0.02 eV that the coupling takes from the gap in r²SCAN on this structure.", "The remaining notes are on the crystal's structure and ground state.", "The crystal lies 79 meV per atom above another structure of this formula, one from the Materials Project in space group P4/nmm.", "Another structure of this formula, one from the Materials Project in space group R-3m, lies 76 meV per atom below the crystal."]}, "run_times": {"this_property": ["HSE06 single point with band energies (8 atoms, 75 k-points, bands at 4 k-points): 17 s on 16 vCPUs (Intel Xeon).", "r²SCAN+SOC single point with band energies (8 atoms, 75 k-points, with a search for the band edges over many further k-points): 29 s on 16 vCPUs (Intel Xeon).", "Together these used 12 vCPU-minutes.", "Of these, the runs added for a study of the band edges with spin–orbit coupling (methods run: r²SCAN+SOC) used 7.7 vCPU-minutes.", "A calculation may also rest on runs that weren't added for it."]}}